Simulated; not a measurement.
{"material": "amorphous Sb₂₇Ge₅S₅₀Se₁₈", "nominal_atomic_percent": {"Ge": 5.0, "S": 50.0, "Sb": 27.0, "Se": 18.0}, "how_its_cells_were_made": "A learned potential (a NEP) cooled 6 melts of about 100 atoms (starting temperature 1200 K) at 0.7 K/ps, under 0.3 GPa, and another, PET-MAD, annealed them. VASP, in r²SCAN+rVV10 without spin, then relaxed each glass's atoms and volume at 0 K. The melts were cooled under a load, which was chosen to bring six trial glasses near their measured densities. So fast a quench leaves more disorder than a real glass has, and the composition may really crystallise or unmix.", "cell": "Number 3 of 6. One cell's values scatter about the glass's.", "atoms_in_the_cell": {"Ge": 5, "S": 49, "Sb": 26, "Se": 18}, "structure": {"method": "A learned potential's quench, last relaxed in r²SCAN+rVV10 by our DFT code.", "cubic_cell_side_angstrom": 14.014, "positions_angstrom": {"Ge": [[13.39, 10.21, 4.27], [8.71, 13.21, 13.64], [1.41, 6.42, 7.58], [1.38, 7.99, 10.91], [1.38, 11.57, 11.88]], "S": [[10.95, 13.16, 13.83], [2.37, 11.76, 13.89], [11.03, 4.11, 4.67], [5.03, 0.17, 13.56], [2.2, 4.82, 8.92], [8.85, 6.6, 3.71], [11.16, 9.84, 4.36], [7.48, 9.0, 11.38], [9.46, 9.25, 8.51], [2.38, 12.09, 9.99], [9.83, 8.96, 13.51], [4.12, 9.94, 8.28], [8.3, 1.26, 0.37], [9.76, 5.68, 12.62], [5.07, 2.67, 7.26], [0.38, 8.32, 4.53], [13.73, 13.08, 11.99], [8.3, 13.19, 11.47], [13.54, 10.95, 2.12], [0.89, 6.24, 12.15], [2.44, 3.4, 0.08], [6.2, 5.98, 12.07], [13.42, 1.68, 5.08], [5.21, 11.26, 11.65], [3.47, 0.09, 2.66], [5.51, 5.17, 4.69], [11.29, 7.33, 6.3], [8.41, 5.66, 7.19], [11.12, 0.31, 9.88], [3.57, 5.1, 0.32], [8.68, 1.1, 3.82], [13.35, 2.55, 8.31], [7.3, 3.81, 9.71], [3.26, 6.52, 6.42], [13.93, 11.87, 5.62], [9.41, 12.56, 6.88], [5.9, 2.91, 1.98], [3.59, 8.0, 11.11], [5.71, 8.6, 4.35], [4.83, 9.18, 0.52], [3.89, 11.14, 6.64], [11.65, 13.56, 3.49], [2.62, 10.81, 3.04], [7.62, 11.61, 0.73], [2.38, 3.17, 3.78], [2.93, 7.17, 2.89], [0.28, 9.65, 11.99], [11.38, 4.4, 1.57], [11.07, 8.44, 1.05]], "Sb": [[6.81, 0.65, 2.21], [5.42, 6.81, 2.79], [4.27, 0.5, 8.22], [0.69, 13.9, 9.46], [10.48, 4.03, 10.82], [3.11, 8.58, 4.96], [8.58, 4.1, 5.22], [9.17, 7.57, 10.33], [5.83, 13.62, 11.34], [0.44, 3.65, 10.25], [2.47, 9.28, 1.01], [0.1, 13.65, 3.79], [8.8, 7.79, 6.01], [11.31, 6.43, 3.79], [4.79, 2.89, 4.15], [3.44, 5.62, 11.84], [11.38, 1.04, 1.54], [8.04, 0.43, 6.14], [11.59, 12.12, 10.88], [11.59, 4.97, 7.36], [11.6, 13.58, 7.53], [1.15, 2.71, 6.46], [0.68, 3.54, 1.83], [5.1, 11.66, 0.04], [11.06, 10.73, 2.06], [7.36, 10.33, 9.32]], "Se": [[11.11, 8.7, 11.7], [13.89, 5.35, 6.06], [12.15, 5.87, 9.85], [5.19, 3.96, 9.07], [5.5, 12.73, 6.59], [5.9, 8.64, 7.99], [12.06, 2.77, 12.48], [2.06, 0.08, 6.97], [0.47, 8.27, 8.72], [12.59, 11.38, 8.6], [4.37, 12.2, 2.82], [8.93, 4.57, 0.25], [12.66, 4.66, 13.83], [7.44, 2.57, 11.48], [9.43, 2.31, 7.15], [6.51, 4.21, 13.19], [0.0, 1.14, 1.01], [2.23, 1.67, 10.59]]}}, "density": {"method": "The volume that VASP's r²SCAN+rVV10 gave after the learned potential's quench.", "known_error": "It was about 4% under the measured density in 32 chalcogenide glasses and films.", "g_per_cm3": 3.93}, "thermal_conductivity": {"method": "Calculated by the harmonic theory of Allen and Feldman, in r²SCAN+rVV10 without spin, by our plane-wave PAW DFT code. That relaxed the cell's atoms again at its volume, to 0.003 eV/Å, and found its force constants by perturbation theory, at 300 eV and Γ. They were interpolated to 4×4×4 wavevectors. The long-ranged forces of the Born charges are left out in this cell, where the filled and empty levels at that k-point, which may be a defect's, lie within 0.5 eV, and the levels there are smeared by 0.05 eV. A mode's diffusivity sums its couplings to the others by the heat flux, and we gave that sum's delta function a Gaussian's standard deviation of 0.48 meV, which is four spacings of the lower half of the modes. The modes have Bose–Einstein statistics, and the structure is frozen at every temperature. Anharmonicity, the long free paths of sound waves, any electrons' heat and a film's interfaces are left out.", "known_error": "It usually reads low, and it failed its check on changes. For about 35 chalcogenide glasses and films at room temperature, it gave a median of about 0.75 of the measured value, and 0.6 to 1.15 for eight in ten. Most bulk selenides read about 0.7, as did Ge₂Sb₂Te₅, the best-measured film, while one laboratory's films and two Te-rich glasses mostly read high. It followed the changes among bulk Ge–Ga–Se glasses, but among like tellurides it did worse than assuming none. Other temperatures are unchecked, and many such glasses soften or crystallise below 600 K.", "cautions": ["Some of these results are doubtful; see the notes after them."], "at_300_k_w_per_m_k": 0.187, "along_x_y_and_z_at_300_k_w_per_m_k": [0.212, 0.174, 0.176], "by_temperature_w_per_m_k": {"100 K": 0.165, "150 K": 0.177, "200 K": 0.182, "250 K": 0.185, "300 K": 0.187, "400 K": 0.189, "500 K": 0.19, "600 K": 0.19}, "notes_on_the_results": {"cautions": ["In this cell, some interpolated modes away from Γ are imaginary, and are left out.", "In this cell, halving or doubling the Gaussian changes the value at 100 K by 11%."]}}, "run_times": ["r²SCAN+rVV10 relaxation, perturbation theory and Allen–Feldman sums in our DFT code (98 atoms): 624 s on 16 vCPUs (AMD EPYC)."]}